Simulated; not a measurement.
{"formula": "BaSrZn4", "space_group": "Imm2", "property": "electric field gradients and quadrupole couplings", "method": {"name": "r²SCAN", "program": "dft", "known_error": "In our tests on 74 crystals, 83 quadrupole couplings of various elements lay typically 10% from the measured ones, and within 25% four times in five, though small ones can be far off."}, "notes": ["The gradients are for atoms at rest. Vzz is the tensor's principal value of largest size. A coupling is the size of eQVzz/h, for the isotope's tabulated quadrupole moment Q (Stone, IAEA, INDC(NDS)-0833, 2021). A site's number counts its element's sites in the structure's order."], "caution": "Some of these results are doubtful; see the notes after them.", "values": {"sites": {"Ba": {"Vzz_1e21_V_per_m2": 3.93, "asymmetry": 0.92, "isotope": "137Ba", "quadrupole_coupling_size_MHz": 22.4, "highest_NQR_line_MHz": 12.7}, "Sr": {"Vzz_1e21_V_per_m2": 1.95, "asymmetry": 0.55, "isotope": "87Sr", "quadrupole_coupling_size_MHz": 14.4, "highest_NQR_line_MHz": 2.34}, "Zn1": {"Vzz_1e21_V_per_m2": 1.47, "asymmetry": 0.63, "Vzz_axis": "at 81° to its shortest bond (to Zn)", "isotope": "67Zn", "quadrupole_coupling_size_MHz": 4.32, "highest_NQR_line_MHz": 1.22}, "Zn2": {"Vzz_1e21_V_per_m2": 2.69, "asymmetry": 0.2, "Vzz_axis": "at 66° to its shortest bond (to Zn)", "isotope": "67Zn", "quadrupole_coupling_size_MHz": 7.92, "highest_NQR_line_MHz": 2.36}}}, "structure": {"cell": {"a": 4.89, "b": 7.905, "c": 7.65}, "sites": [["Ba", "2a", 0, 0, 0], ["Sr", "2b", 0, 0.5, 0.1152], ["Zn", "4d", 0, 0.1719, 0.4047], ["Zn", "4d", 0, 0.3251, 0.7239]], "relaxed_in": "r²SCAN", "starting_structure": "a calculated one from the Open Quantum Materials Database"}, "ground_state": {"method": "r²SCAN", "program": "dft", "energy_above_hull_meV_per_atom": 25, "magnetic_order": "none"}, "notes_on_the_results": {"notes": ["At Ba and Sr, a coarser mesh of k-points may change the gradient by up to a quarter, or by 0.04 × 10²¹ V/m² where it is small.", "Where the asymmetry is near 1, Vzz's sign and axis say little.", "The remaining notes are on the crystal's structure and ground state.", "Another structure of this formula, one from Alexandria in space group Immm, lies 6 meV per atom below the crystal."]}, "run_times": {"this_property": ["r²SCAN single point with electric field gradients (6 atoms, 2,916 k-points): 29 s on 16 vCPUs (AMD EPYC).", "r²SCAN single point with electric field gradients (6 atoms, 1,296 k-points): 59 s on 4 vCPUs (Intel Xeon).", "Together these used 12 vCPU-minutes."]}}